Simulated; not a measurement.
{"material": "amorphous Hf₀.₇Ti₀.₃O₂ on Si₃Ge", "family": "amorphous insulators on silicon, germanium and other cubic channels", "design": {"channel": "Si3Ge", "host": "Hf", "guest": "Ti", "share": 0.3, "nitrogen": 0}, "what": "one cell of amorphous Hf₀.₇Ti₀.₃O₂", "formula": "Hf23Ti10O66", "method": "Quenched from the melt with the learned potential PET-MAD, which also gave the vibrations, and relaxed with its cell in r²SCAN (our DFT code). The gap with vibrations is from one snapshot, so its difference from the gap at rest is noisy. A gap is at Γ. It passes over one filled level for every 20 anions, and up to as many empty ones that are spread over fewer than ten atoms. The optical permittivity is from r²SCAN in VASP.", "check_against_measurements": {"summary": "This method failed its check, against internal photoemission from one group on 12 channels and photoemission from seven groups on silicon. Between channels, a change in the insulator's conduction edge over the channel's valence edge was 0.68 eV off (root mean square), where 0.5 was allowed and predicting no change gives 0.70. A change of insulator was 0.69 eV off for electrons, against 0.64, and 0.87 for holes, against 0.92. Without silica, both were about twice as far off as predicting no change. Against internal photoemission, the conduction edges of insulators other than silica lay 0.5 eV too low on silicon, on average, and 0.5 eV too high on germanium. Barriers for holes were 0.7 eV too high on average, and Al₂O₃'s and HfO₂'s on silicon 0.9 to 2.3 eV too high. Nine of the alloy channels weren't compared, SiGe among them. The channel's gap, which the barrier for electrons subtracts, is unchecked, as are the density, the permittivity and the bonds.", "properties": {}}, "caveats": ["By our own rule, a cell is partly crystallised if its cations' strongest Bragg peak is over half a perfect crystal's. Glassy ones have 0.15 to 0.4 of it, and some lie between.", "The hybrid's gaps of these glasses can miss those of real films by about 2 eV either way. Silica's is 9.9 eV against a measured 8.9 (Afanas'ev and Stesmans, 2000)."], "quench_ps": 13.8, "partly_crystallised": false, "density_g_cm3": 7.575, "optical_permittivity_zz": 4.416, "gap_ev": {"r2scan": 3.597, "hse06": 4.829, "dielectric_dependent_pbe0": 5.366, "dielectric_dependent_pbe0_with_vibrations": 5.174}, "cations": {"Hf": {"anions_around": 6.478, "median_bond_angstrom": 2.117}, "Ti": {"anions_around": 5.6, "median_bond_angstrom": 1.92}}, "largest_force_left_ev_angstrom": 0.054, "structure_from_learned_potential": {"lattice_angstrom": [[10.838, 0.0, 0.0], [0.0, 10.838, 0.0], [0.0, 0.0, 10.838]], "sites_fractional": [["Hf", 0.0894, 0.2078, 0.3433], ["O", 0.3029, 0.9943, 0.0012], ["O", 0.3726, 0.9689, 0.2308], ["O", 0.7846, 0.7848, 0.8824], ["Hf", 0.1586, 0.629, 0.8414], ["Hf", 0.0199, 0.4993, 0.3733], ["Ti", 0.7982, 0.0295, 0.6517], ["Hf", 0.1583, 0.3524, 0.621], ["O", 0.4208, 0.0799, 0.5129], ["O", 0.9389, 0.1086, 0.2817], ["O", 0.4671, 0.3201, 0.33], ["Hf", 0.4299, 0.9695, 0.8647], ["O", 0.9395, 0.9233, 0.656], ["O", 0.8193, 0.2532, 0.9812], ["O", 0.1386, 0.4903, 0.7299], ["Ti", 0.517, 0.4564, 0.6281], ["Hf", 0.7592, 0.946, 0.9632], ["O", 0.9893, 0.6425, 0.4681], ["Hf", 0.7665, 0.64, 0.1244], ["O", 0.7776, 0.6277, 0.6097], ["O", 0.0795, 0.6065, 0.0114], ["O", 0.0307, 0.2762, 0.7697], ["O", 0.1833, 0.1887, 0.5106], ["O", 0.5597, 0.4221, 0.7851], ["O", 0.3028, 0.2488, 0.9704], ["Hf", 0.4161, 0.2924, 0.8267], ["O", 0.5921, 0.0103, 0.3546], ["O", 0.4735, 0.8721, 0.6958], ["Ti", 0.8736, 0.2363, 0.8052], ["Hf", 0.5618, 0.915, 0.5351], ["Hf", 0.1195, 0.8871, 0.7156], ["O", 0.5381, 0.3136, 0.9781], ["O", 0.9993, 0.3318, 0.483], ["O", 0.1852, 0.7486, 0.3288], ["Hf", 0.8913, 0.9338, 0.2234], ["Hf", 0.8026, 0.3274, 0.5062], ["O", 0.6372, 0.7632, 0.4551], ["Hf", 0.4394, 0.6438, 0.0334], ["O", 0.4805, 0.1324, 0.7885], ["O", 0.6228, 0.5742, 0.0126], ["Hf", 0.3178, 0.4448, 0.3095], ["O", 0.2355, 0.277, 0.2493], ["O", 0.46, 0.7818, 0.9062], ["O", 0.2795, 0.9895, 0.7484], ["O", 0.1207, 0.1355, 0.0607], ["Ti", 0.1426, 0.215, 0.9033], ["Hf", 0.5516, 0.9655, 0.1801], ["O", 0.9737, 0.3403, 0.2258], ["O", 0.6843, 0.3577, 0.155], ["O", 0.1742, 0.0507, 0.2911], ["O", 0.7606, 0.8262, 0.1244], ["O", 0.1539, 0.8197, 0.8926], ["Ti", 0.1366, 0.6938, 0.176], ["O", 0.2558, 0.7358, 0.6993], ["O", 0.5147, 0.7697, 0.18], ["Ti", 0.4129, 0.714, 0.7464], ["Hf", 0.8449, 0.7561, 0.7129], ["O", 0.8503, 0.4995, 0.0185], ["O", 0.075, 0.3575, 0.983], ["O", 0.7126, 0.8788, 0.6486], ["O", 0.3712, 0.3803, 0.6414], ["O", 0.7901, 0.373, 0.7751], ["O", 0.1518, 0.5178, 0.2255], ["O", 0.1935, 0.9513, 0.5435], ["O", 0.8604, 0.1895, 0.6271], ["O", 0.6802, 0.6207, 0.2826], ["Hf", 0.8066, 0.6683, 0.4302], ["O", 0.196, 0.4453, 0.4529], ["Hf", 0.5633, 0.1845, 0.4243], ["Hf", 0.2634, 0.9013, 0.3741], ["O", 0.5761, 0.9795, 0.9899], ["Hf", 0.6981, 0.4082, 0.9383], ["O", 0.282, 0.7084, 0.1043], ["Hf", 0.8205, 0.2245, 0.1758], ["O", 0.0213, 0.7167, 0.7398], ["O", 0.9332, 0.6067, 0.2183], ["O", 0.4237, 0.8266, 0.4283], ["Ti", 0.5243, 0.7008, 0.3426], ["O", 0.6553, 0.0837, 0.5638], ["O", 0.8293, 0.4764, 0.4092], ["Ti", 0.2848, 0.0906, 0.611], ["O", 0.3468, 0.5853, 0.8749], ["O", 0.7842, 0.0688, 0.8154], ["O", 0.2477, 0.2246, 0.7417], ["O", 0.7363, 0.056, 0.1562], ["O", 0.9218, 0.99, 0.0284], ["O", 0.0756, 0.0489, 0.8409], ["O", 0.859, 0.8392, 0.3688], ["Hf", 0.1053, 0.9551, 0.002], ["O", 0.6172, 0.3422, 0.5403], ["O", 0.4837, 0.1579, 0.1596], ["Hf", 0.2936, 0.1229, 0.146], ["O", 0.7397, 0.2328, 0.3619], ["O", 0.049, 0.8458, 0.1526], ["Ti", 0.5204, 0.3292, 0.1491], ["O", 0.4337, 0.5701, 0.3826], ["O", 0.4164, 0.4716, 0.1399], ["Ti", 0.0109, 0.4657, 0.0838], ["O", 0.5003, 0.6219, 0.6397]]}, "structure_after_r2scan": {"lattice_angstrom": [[10.997, 0.232, -0.059], [0.232, 11.011, 0.106], [-0.059, 0.106, 10.217]], "sites_fractional": [["Hf", 0.0889, 0.2031, 0.3369], ["O", 0.2644, 0.0696, 0.9638], ["O", 0.3497, 0.9518, 0.1673], ["O", 0.7869, 0.7758, 0.9272], ["Hf", 0.1743, 0.6314, 0.8499], ["Hf", 0.0131, 0.4904, 0.3759], ["Ti", 0.7944, 0.025, 0.6594], ["Hf", 0.1691, 0.3553, 0.6343], ["O", 0.4372, 0.076, 0.492], ["O", 0.9377, 0.1055, 0.2954], ["O", 0.4604, 0.3282, 0.3219], ["Hf", 0.3969, 0.9786, 0.8496], ["O", 0.9368, 0.9173, 0.6681], ["O", 0.8348, 0.2735, 0.9744], ["O", 0.147, 0.4938, 0.7459], ["Ti", 0.5034, 0.4563, 0.598], ["Hf", 0.7414, 0.957, 0.9822], ["O", 0.9915, 0.641, 0.4599], ["Hf", 0.7611, 0.6557, 0.0986], ["O", 0.7938, 0.6383, 0.6295], ["O", 0.0526, 0.6201, 0.0053], ["O", 0.0356, 0.2881, 0.7654], ["O", 0.1834, 0.1889, 0.5269], ["O", 0.5608, 0.4168, 0.7685], ["O", 0.3654, 0.274, 0.0306], ["Hf", 0.4335, 0.2914, 0.8327], ["O", 0.6409, 0.9928, 0.3458], ["O", 0.4517, 0.8808, 0.6742], ["Ti", 0.8946, 0.2189, 0.8077], ["Hf", 0.571, 0.9163, 0.5322], ["Hf", 0.1197, 0.8708, 0.6899], ["O", 0.5748, 0.2929, 0.9674], ["O", 0.0037, 0.3249, 0.4814], ["O", 0.2651, 0.6765, 0.2964], ["Hf", 0.828, 0.9631, 0.2679], ["Hf", 0.8025, 0.3243, 0.5307], ["O", 0.6313, 0.7501, 0.4652], ["Hf", 0.4469, 0.6376, 0.0192], ["O", 0.4734, 0.1252, 0.788], ["O", 0.623, 0.5752, 0.9892], ["Hf", 0.3103, 0.461, 0.314], ["O", 0.2344, 0.2918, 0.2676], ["O", 0.44, 0.7918, 0.8978], ["O", 0.2484, 0.007, 0.7087], ["O", 0.1188, 0.1422, 0.1226], ["Ti", 0.1397, 0.2234, 0.9178], ["Hf", 0.5343, 0.9377, 0.1889], ["O", 0.9636, 0.3475, 0.2208], ["O", 0.6729, 0.3655, 0.1579], ["O", 0.2241, 0.0578, 0.3368], ["O", 0.7125, 0.846, 0.1547], ["O", 0.1426, 0.866, 0.8899], ["Ti", 0.1453, 0.6782, 0.1553], ["O", 0.2518, 0.7324, 0.6954], ["O", 0.4963, 0.7465, 0.1701], ["Ti", 0.4149, 0.715, 0.7337], ["Hf", 0.8509, 0.7581, 0.7416], ["O", 0.8445, 0.5097, 0.9934], ["O", 0.0954, 0.3677, 0.9946], ["O", 0.7084, 0.8778, 0.6749], ["O", 0.3699, 0.3721, 0.6314], ["O", 0.7926, 0.3541, 0.7381], ["O", 0.1331, 0.5121, 0.2154], ["O", 0.1939, 0.8988, 0.5021], ["O", 0.8787, 0.1653, 0.6245], ["O", 0.6774, 0.6232, 0.2752], ["Hf", 0.8075, 0.6651, 0.4352], ["O", 0.1909, 0.4586, 0.4623], ["Hf", 0.5681, 0.1846, 0.4047], ["Hf", 0.2638, 0.8619, 0.3216], ["O", 0.5546, 0.9726, 0.9926], ["Hf", 0.7022, 0.4092, 0.9105], ["O", 0.2626, 0.6788, 0.0379], ["Hf", 0.8136, 0.2449, 0.1782], ["O", 0.0286, 0.7156, 0.75], ["O", 0.9103, 0.6054, 0.2117], ["O", 0.444, 0.8479, 0.3829], ["Ti", 0.529, 0.6808, 0.3457], ["O", 0.6582, 0.0813, 0.5656], ["O", 0.8271, 0.4752, 0.4312], ["Ti", 0.2766, 0.0524, 0.5325], ["O", 0.3684, 0.5781, 0.8494], ["O", 0.7839, 0.0701, 0.8312], ["O", 0.2534, 0.2617, 0.7962], ["O", 0.7368, 0.0872, 0.1268], ["O", 0.9141, 0.9399, 0.0794], ["O", 0.0196, 0.1043, 0.8954], ["O", 0.8544, 0.84, 0.3999], ["Hf", 0.0865, 0.9746, 0.0301], ["O", 0.612, 0.3379, 0.5301], ["O", 0.4942, 0.1371, 0.2133], ["Hf", 0.3067, 0.1402, 0.1553], ["O", 0.7447, 0.228, 0.3681], ["O", 0.1221, 0.8471, 0.1872], ["Ti", 0.5075, 0.3322, 0.1393], ["O", 0.4539, 0.546, 0.4164], ["O", 0.4205, 0.4856, 0.1394], ["Ti", 0.9959, 0.473, 0.0765], ["O", 0.5142, 0.6207, 0.6424]]}, "run_times": ["r²SCAN and HSE06 on the channel's crystal in our DFT code (8 atoms): 120 s on 16 vCPUs (Intel Xeon).", "melt, quench and vibrations of the glass with PET-MAD, 6 runs (99 atoms): 1,071 to 1,687 s each on 4 vCPUs (AMD EPYC, Intel Xeon).", "r²SCAN relaxation of the glass in our DFT code, 6 runs (99 atoms): 210 to 593 s each on 16 vCPUs (AMD EPYC).", "levels of the glass in our DFT code, once with HSE06 and twice with dielectric-dependent PBE0, 6 runs (99 atoms): 359 to 707 s each on 16 vCPUs (AMD EPYC, Intel Xeon).", "melt and quench of the insulator on the channel with PET-MAD, 10 runs (215 atoms): 552 to 2,892 s each on 16 vCPUs (AMD EPYC, Intel Xeon).", "r²SCAN relaxation of the stack in our DFT code, 10 runs (215 atoms): 190 to 513 s each on 16 vCPUs (AMD EPYC, Intel Xeon)."]}